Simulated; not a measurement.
{"formula": "NaTlS3", "space_group": "Cm", "property": "spin–orbit splittings at the band edges", "method": {"name": "r²SCAN with spin–orbit coupling", "program": "dft", "known_error": "In our tests on 11 semiconductors with no atom heavier than tellurium, r²SCAN's split-off energies were typically 5% under the measured ones (in Carrier and Wei, arXiv:cond-mat/0403409), while its gaps are usually too narrow, and its spin splittings have had only one test against measurement (Sakano et al., arXiv:1205.3005)."}, "notes": ["The bands, and so the gap, were made self-consistent with spin–orbit coupling, with no atom moved.", "Coordinates of k are in the reciprocal axes of the conventional cell.", "The remaining notes are on the crystal's structure and ground state.", "The gap in r²SCAN+rVV10 is typically 20 to 30% too narrow, by our tests.", "With spin–orbit coupling a gap in r²SCAN+rVV10 is usually too narrow, so it needn't be nearer the real one than the gap without."], "values": {"r²SCAN_gap_without_the_coupling_eV": 1.36, "r²SCAN_gap_with_the_coupling_eV": 1.19, "valence_top_at": "near k = (0.86, 0.03, 0.06)", "conduction_bottom_at": "near k = (0.71, 0.01, 0.38)", "valence_spin_splitting_meV": 13, "valence_spin_splitting_coefficient_α_eV_Å": 0.1, "conduction_spin_splitting_meV": 230}, "structure": {"cell": {"a": 8.555, "b": 7.059, "c": 4.406, "beta": 108.47}, "sites": [["Na", "2a", 0, 0, 0], ["Tl", "2a", 0.4376, 0, 0.68], ["S", "2a", 0.7374, 0, 0.3856], ["S", "4b", 0.2633, 0.2618, 0.1218]], "relaxed_in": "r²SCAN+rVV10", "starting_structure": "a calculated one from the Alexandria database"}, "ground_state": {"method": "r²SCAN+rVV10", "program": "dft", "energy_above_hull_meV_per_atom": 53, "magnetic_order": "none"}, "notes_on_the_results": {"notes": ["Without the coupling, neither edge is a threefold level that lies clear of the other bands, so no split-off energy is given.", "Spins at the valence edge: the band's two branches lie 13 meV apart. The edge lies 0.116 Å⁻¹ from the zone-boundary point k = (1, 0, 0), where time reversal makes them meet, and 3.3 meV higher than the band there. Near that point they part by 2αk, with a linear coefficient α of 0.10 eV Å along [0 1 0], 0.06 roughly along [0 0 1], and next to nothing at right angles to both. The edge's offset is partly in a direction with less splitting, and parts the levels only as 0.061 Å⁻¹ would at the largest α. The spins circle round the point at right angles to k, in Rashba's pattern. Their component along any one axis makes up at most 71% of their squared length, with each direction of k weighted by its splitting squared. Rashba's pattern makes up 90% of the spins' squared length, with the same weights.", "Spins at the conduction edge: the band's two branches lie 226 meV apart, with their spins along [0 1 0]. The edge is a valley away from the k-points at which time reversal makes them meet, so it has no linear coefficient. Of such points the band comes nearest to the edge at Γ, 239 meV higher, near which its branches part by 2αk, with α of 0.19 eV Å along [2 0 3], 0.13 along [0 1 0], and next to nothing at right angles to both."]}, "run_times": {"this_property": ["r²SCAN single point, 2 runs (5 atoms): 3 s (75 k-points) and 9 s (324 k-points) on 4 vCPUs (AMD EPYC).", "r²SCAN single point with band energies, 3 runs (5 atoms, 75 k-points): from 5 s (bands at 133 k-points) to 6 s (bands at 30 k-points) on 4 vCPUs, summing to 17 s.", "r²SCAN+SOC single point with band energies (5 atoms, 75 k-points, with a search for the band edges over many further k-points): 14 s on 16 vCPUs (Intel Xeon).", "Together these used 5.7 vCPU-minutes."]}}